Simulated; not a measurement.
{"formula": "MnC4N6", "space_group": "P4_2/mnm", "property": "shifts of the vibrations at Γ with pressure", "method": {"name": "harmonic modes at Γ, from force constants by displacements in r²SCAN, in cells with 2% less and more volume, with the shape and atoms relaxed, in the same magnetic order", "program": "The DFT code, with our own scripts for the modes and their slopes", "known_error": "We haven't tested a magnet's slopes against measurement, but in 14 insulators without moments, half of 62 measured slopes, all under 10 cm⁻¹ per GPa, were met within 0.4."}, "notes": ["A Grüneisen parameter is −d ln ν/d ln V, and a slope is that times the frequency over the bulk modulus, both at zero pressure and 0 K.", "Under 50 cm⁻¹ neither a Grüneisen parameter nor a slope counts as a value, since a small error in the forces can change them much.", "In our tests, two codes' Grüneisen parameters differed by up to 0.15 for lines above 170 cm⁻¹, and mostly by up to 0.4 for those from 90 to 150, and none under 90 was compared. For a line near 90 cm⁻¹ that pressure softens fast, they were −5.9 and −4.4.", "Polar modes are taken at their transverse frequencies.", "The remaining notes are on the crystal's structure and ground state.", "r²SCAN can choose the wrong magnetic order, or give one to a crystal that really has none."], "caution": "Some of these results are doubtful; see the notes after them.", "values": {"highest_mode_slope_cm-1_per_GPa": 4.3, "highest_mode_gruneisen_parameter": 0.03, "least_gruneisen_parameter_of_modes_from_50_cm-1": -2.3, "modes": [{"frequency_cm-1": 22, "symmetry": "B1g", "allowed_in": "Raman", "gruneisen_parameter": null, "slope_cm-1_per_GPa": null, "kinetic_energy_and_motion": "N 62%, C 38%; shifts C₂N₃ groups"}, {"frequency_cm-1": 45, "symmetry": "Eg", "allowed_in": "Raman", "gruneisen_parameter": null, "slope_cm-1_per_GPa": null, "kinetic_energy_and_motion": "N 75%, C 25%"}, {"frequency_cm-1": 86, "symmetry": "B2u", "allowed_in": "neither Raman nor infrared", "gruneisen_parameter": 1.9, "slope_cm-1_per_GPa": 9.5, "kinetic_energy_and_motion": "N 81%, C 19%; turns C₂N₃ groups"}, {"frequency_cm-1": 87, "symmetry": "B1u", "allowed_in": "neither Raman nor infrared", "gruneisen_parameter": 0.0, "slope_cm-1_per_GPa": 0.1, "kinetic_energy_and_motion": "N 51%, C 28%, Mn 20%; shifts C₂N₃ groups"}, {"frequency_cm-1": 88, "symmetry": "A1u", "allowed_in": "neither Raman nor infrared", "gruneisen_parameter": -0.4, "slope_cm-1_per_GPa": -2.1, "kinetic_energy_and_motion": "N 82%, C 18%; turns C₂N₃ groups"}, {"frequency_cm-1": 102, "symmetry": "Eu", "allowed_in": "infrared", "gruneisen_parameter": 0.1, "slope_cm-1_per_GPa": 0.5, "kinetic_energy_and_motion": "N 54%, C 30%, Mn 16%; shifts C₂N₃ groups"}, {"frequency_cm-1": 110, "symmetry": "A2g", "allowed_in": "neither Raman nor infrared", "gruneisen_parameter": -2.3, "slope_cm-1_per_GPa": -14.4, "kinetic_energy_and_motion": "N 87%; turns C₂N₃ groups"}, {"frequency_cm-1": 114, "symmetry": "A2g", "allowed_in": "neither Raman nor infrared", "gruneisen_parameter": 0.9, "slope_cm-1_per_GPa": 6.2, "kinetic_energy_and_motion": "N 72%, C 28%; shifts C₂N₃ groups"}, {"frequency_cm-1": 115, "symmetry": "Eg", "allowed_in": "Raman", "gruneisen_parameter": 1.1, "slope_cm-1_per_GPa": 7.0, "kinetic_energy_and_motion": "N 81%, C 19%; turns C₂N₃ groups"}, {"frequency_cm-1": 133, "symmetry": "Eu", "allowed_in": "infrared", "gruneisen_parameter": 0.5, "slope_cm-1_per_GPa": 4.0, "kinetic_energy_and_motion": "N 55%, Mn 44%"}, {"frequency_cm-1": 162, "symmetry": "A2u", "allowed_in": "infrared", "gruneisen_parameter": 0.3, "slope_cm-1_per_GPa": 2.5, "kinetic_energy_and_motion": "N 51%, Mn 34%"}, {"frequency_cm-1": 162, "symmetry": "Eu", "allowed_in": "infrared", "gruneisen_parameter": 0.2, "slope_cm-1_per_GPa": 2.2, "kinetic_energy_and_motion": "N 58%, Mn 41%"}, {"frequency_cm-1": 177, "symmetry": "B1g", "allowed_in": "Raman", "gruneisen_parameter": -0.46, "slope_cm-1_per_GPa": -4.7, "kinetic_energy_and_motion": "N 99%; turns C₂N₃ groups"}, {"frequency_cm-1": 177, "symmetry": "B1u", "allowed_in": "neither Raman nor infrared", "gruneisen_parameter": 0.01, "slope_cm-1_per_GPa": 0.1, "kinetic_energy_and_motion": "Mn 56%, N 39%"}, {"frequency_cm-1": 188, "symmetry": "A1g", "allowed_in": "Raman", "gruneisen_parameter": 1.7, "slope_cm-1_per_GPa": 18.2, "kinetic_energy_and_motion": "N 55%, C 45%; shifts C₂N₃ groups"}, {"frequency_cm-1": 198, "symmetry": "Eg", "allowed_in": "Raman", "gruneisen_parameter": 1.07, "slope_cm-1_per_GPa": 12.1, "kinetic_energy_and_motion": "N 74%, C 26%"}, {"frequency_cm-1": 230, "symmetry": "Eu", "allowed_in": "infrared", "gruneisen_parameter": 0.21, "slope_cm-1_per_GPa": 2.8, "kinetic_energy_and_motion": "Mn 53%, N 45%"}, {"frequency_cm-1": 239, "symmetry": "B2g", "allowed_in": "Raman", "gruneisen_parameter": 1.11, "slope_cm-1_per_GPa": 15.1, "kinetic_energy_and_motion": "N 63%, C 37%; shifts C₂N₃ groups"}, {"frequency_cm-1": 240, "symmetry": "Eu", "allowed_in": "infrared", "gruneisen_parameter": 1.21, "slope_cm-1_per_GPa": 16.6, "kinetic_energy_and_motion": "N 56%, C 28%, Mn 16%; stretches Mn–N"}, {"frequency_cm-1": 253, "symmetry": "A1g", "allowed_in": "Raman", "gruneisen_parameter": 0.33, "slope_cm-1_per_GPa": 4.7, "kinetic_energy_and_motion": "N 97%; bends C₂N₃ groups"}, {"frequency_cm-1": 261, "symmetry": "B2g", "allowed_in": "Raman", "gruneisen_parameter": 0.27, "slope_cm-1_per_GPa": 4.1, "kinetic_energy_and_motion": "N 86%; bends C₂N₃ groups"}, {"frequency_cm-1": 290, "symmetry": "A2u", "allowed_in": "infrared", "gruneisen_parameter": 0.8, "slope_cm-1_per_GPa": 13.2, "kinetic_energy_and_motion": "N 50%, Mn 36%; stretches Mn–N"}, {"frequency_cm-1": 300, "symmetry": "B1u", "allowed_in": "neither Raman nor infrared", "gruneisen_parameter": 0.88, "slope_cm-1_per_GPa": 15.0, "kinetic_energy_and_motion": "N 58%, Mn 24%, C 19%; stretches Mn–N"}, {"frequency_cm-1": 507, "symmetry": "Eg", "allowed_in": "Raman", "gruneisen_parameter": -0.06, "slope_cm-1_per_GPa": -1.6, "kinetic_energy_and_motion": "C 82%, N 18%; bends C₂N₃ groups"}, {"frequency_cm-1": 509, "symmetry": "B1u", "allowed_in": "neither Raman nor infrared", "gruneisen_parameter": -0.02, "slope_cm-1_per_GPa": -0.5, "kinetic_energy_and_motion": "C 80%, N 19%; bends C₂N₃ groups"}, {"frequency_cm-1": 514, "symmetry": "A2u", "allowed_in": "infrared", "gruneisen_parameter": 0.02, "slope_cm-1_per_GPa": 0.7, "kinetic_energy_and_motion": "C 79%, N 21%; bends C₂N₃ groups"}, {"frequency_cm-1": 523, "symmetry": "A1u", "allowed_in": "neither Raman nor infrared", "gruneisen_parameter": -0.08, "slope_cm-1_per_GPa": -2.5, "kinetic_energy_and_motion": "C 82%, N 18%; bends C₂N₃ groups"}, {"frequency_cm-1": 526, "symmetry": "B1g", "allowed_in": "Raman", "gruneisen_parameter": -0.39, "slope_cm-1_per_GPa": -11.6, "kinetic_energy_and_motion": "C 62%, N 38%; bends C₂N₃ groups"}, {"frequency_cm-1": 527, "symmetry": "Eu", "allowed_in": "infrared", "gruneisen_parameter": -0.38, "slope_cm-1_per_GPa": -11.4, "kinetic_energy_and_motion": "C 60%, N 40%; bends C₂N₃ groups"}, {"frequency_cm-1": 527, "symmetry": "Eg", "allowed_in": "Raman", "gruneisen_parameter": -0.06, "slope_cm-1_per_GPa": -1.8, "kinetic_energy_and_motion": "C 81%, N 19%; bends C₂N₃ groups"}, {"frequency_cm-1": 532, "symmetry": "B2u", "allowed_in": "neither Raman nor infrared", "gruneisen_parameter": -0.05, "slope_cm-1_per_GPa": -1.5, "kinetic_energy_and_motion": "C 81%, N 19%; bends C₂N₃ groups"}, {"frequency_cm-1": 533, "symmetry": "A2g", "allowed_in": "neither Raman nor infrared", "gruneisen_parameter": -0.35, "slope_cm-1_per_GPa": -10.7, "kinetic_energy_and_motion": "C 59%, N 41%; bends C₂N₃ groups"}, {"frequency_cm-1": 681, "symmetry": "Eu", "allowed_in": "infrared", "gruneisen_parameter": -0.3, "slope_cm-1_per_GPa": -11.5, "kinetic_energy_and_motion": "C 69%, N 31%; bends C₂N₃ groups"}, {"frequency_cm-1": 684, "symmetry": "A1g", "allowed_in": "Raman", "gruneisen_parameter": -0.29, "slope_cm-1_per_GPa": -11.2, "kinetic_energy_and_motion": "C 69%, N 31%; bends C₂N₃ groups"}, {"frequency_cm-1": 688, "symmetry": "B2g", "allowed_in": "Raman", "gruneisen_parameter": -0.26, "slope_cm-1_per_GPa": -10.1, "kinetic_energy_and_motion": "C 67%, N 33%; bends C₂N₃ groups"}, {"frequency_cm-1": 979, "symmetry": "B2g", "allowed_in": "Raman", "gruneisen_parameter": -0.1, "slope_cm-1_per_GPa": -5.6, "kinetic_energy_and_motion": "N 84%, C 16%; stretches C–N symmetrically"}, {"frequency_cm-1": 980, "symmetry": "Eu", "allowed_in": "infrared", "gruneisen_parameter": -0.08, "slope_cm-1_per_GPa": -4.5, "kinetic_energy_and_motion": "N 83%, C 17%; stretches C–N symmetrically"}, {"frequency_cm-1": 986, "symmetry": "A1g", "allowed_in": "Raman", "gruneisen_parameter": -0.08, "slope_cm-1_per_GPa": -4.5, "kinetic_energy_and_motion": "N 83%, C 17%; stretches C–N symmetrically"}, {"frequency_cm-1": 1383, "symmetry": "A2u", "allowed_in": "infrared", "gruneisen_parameter": 0.32, "slope_cm-1_per_GPa": 25.3, "kinetic_energy_and_motion": "N 98%; stretches C–N antisymmetrically"}, {"frequency_cm-1": 1383, "symmetry": "Eg", "allowed_in": "Raman", "gruneisen_parameter": 0.32, "slope_cm-1_per_GPa": 25.4, "kinetic_energy_and_motion": "N 98%; stretches C–N antisymmetrically"}, {"frequency_cm-1": 1389, "symmetry": "B1u", "allowed_in": "neither Raman nor infrared", "gruneisen_parameter": 0.32, "slope_cm-1_per_GPa": 25.0, "kinetic_energy_and_motion": "N 98%; stretches C–N antisymmetrically"}, {"frequency_cm-1": 2242, "symmetry": "Eg", "allowed_in": "Raman", "gruneisen_parameter": 0.07, "slope_cm-1_per_GPa": 8.9, "kinetic_energy_and_motion": "C 64%, N 36%; stretches C–N"}, {"frequency_cm-1": 2245, "symmetry": "A2u", "allowed_in": "infrared", "gruneisen_parameter": 0.06, "slope_cm-1_per_GPa": 7.6, "kinetic_energy_and_motion": "C 64%, N 36%; stretches C–N"}, {"frequency_cm-1": 2282, "symmetry": "B1u", "allowed_in": "neither Raman nor infrared", "gruneisen_parameter": 0.11, "slope_cm-1_per_GPa": 13.9, "kinetic_energy_and_motion": "C 65%, N 35%; stretches C–N"}, {"frequency_cm-1": 2304, "symmetry": "A1g", "allowed_in": "Raman", "gruneisen_parameter": 0.04, "slope_cm-1_per_GPa": 4.7, "kinetic_energy_and_motion": "C 66%, N 34%; stretches C–N"}, {"frequency_cm-1": 2304, "symmetry": "Eu", "allowed_in": "infrared", "gruneisen_parameter": 0.03, "slope_cm-1_per_GPa": 3.4, "kinetic_energy_and_motion": "C 66%, N 34%; stretches C–N"}, {"frequency_cm-1": 2325, "symmetry": "B2g", "allowed_in": "Raman", "gruneisen_parameter": 0.03, "slope_cm-1_per_GPa": 4.3, "kinetic_energy_and_motion": "C 66%, N 34%; stretches C–N"}], "bulk_modulus_GPa": 18, "percent_change_of_axes_for_1_percent_of_volume": {"a": 0.58, "c": -0.15}}, "structure": {"cell": {"a": 6.953, "c": 7.541}, "sites": [["Mn", "2a", 0, 0, 0], ["C", "8j", 0.302, 0.302, 0.1504], ["N", "4f", 0.2372, 0.2372, 0], ["N", "8j", 0.3494, 0.3494, 0.2918]], "relaxed_in": "r²SCAN", "starting_structure": "a calculated one from the Materials Cloud three-dimensional crystals database, as copied in the data set Massive Atomic Diversity"}, "ground_state": {"method": "r²SCAN", "program": "dft", "energy_above_hull_meV_per_atom": 301, "magnetic_order": "antiferromagnetic"}, "notes_on_the_results": {"notes": ["In its harmonic spectrum, by frozen waves, a mode at Γ or on the zone's boundary is too soft, beside the calculation's noise, to be sure of its frequency or that it's real.", "The remaining notes are on the crystal's structure and ground state.", "Without a U, the gap in r²SCAN of a compound with moments on an open d shell can be several times too narrow."]}, "run_times": {"this_property": ["r²SCAN relaxation in a fixed cell, 5 runs (22 atoms, 108 k-points, spin-polarised): from 22 s (4 steps) to 39 s (6 steps) on 16 vCPUs (AMD EPYC), summing to 2.2 min.", "r²SCAN finite-difference Γ-point phonons with their ground state, 3 runs (22 atoms, 48 k-points, spin-polarised): 4.5 to 5.8 min each on 16 vCPUs (Intel Xeon), summing to 15 min.", "Together these used 4.6 vCPU-hours."]}}